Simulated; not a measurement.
{"formula": "PdInSb", "space_group": "F-43m", "property": "band gap", "method": {"name": "HSE06, without phonons or spin–orbit coupling, but for the values that name the coupling", "program": "dft", "known_error": "In our tests HSE06 closed several narrow gaps, of up to 0.3 eV, and an optical one of 0.75 eV. A zero can also be false where the real crystal has a lower symmetry."}, "structure": {"cell": {"a": 6.474}, "sites": [["Pd", "4a", 0, 0, 0], ["In", "4c", 0.25, 0.25, 0.25], ["Sb", "4d", 0.75, 0.75, 0.75]], "relaxed_in": "r²SCAN", "starting_structure": "a calculated one from the Open Quantum Materials Database"}, "values": {"band_gap_eV": 0.0, "band_gap_with_spin_orbit_eV": 0.0}, "ground_state": {"method": "r²SCAN", "program": "dft", "energy_above_hull_meV_per_atom": 34, "band_gap_eV": 0.0, "band_gap_with_spin_orbit_eV": 0.0, "magnetic_order": "none"}, "notes_on_the_results": {"notes": ["When HSE06 is made self-consistent with spin–orbit coupling, there is still no gap."]}, "run_times": {"this_property": ["HSE06 single point with band energies (3 atoms, 6×6×6 k-mesh, bands at 5 k-points): 11 s on 16 vCPUs (AMD EPYC).", "r²SCAN+SOC single point with band energies (3 atoms, 7×7×7 k-mesh, with a search for the band edges over many further k-points): 10 s on 4 vCPUs (AMD EPYC).", "HSE06+SOC single point with band energies (3 atoms, 6×6×6 k-mesh, bands at 1 k-point): 36 s on 16 vCPUs (AMD EPYC).", "Together these used 13 vCPU-minutes."]}}